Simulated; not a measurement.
{"formula": "Rb3CeY2Te6", "space_group": "C2/m", "property": "relaxed structure and formation energy", "method": {"name": "r²SCAN+rVV10", "program": "dft", "known_error": "On compounds with a large volume per atom in our tests, it missed measured formation enthalpies by 0.06 eV per atom and volumes by 1.7% on average. Its competing phases and elements may have used any of our builds. Put on one zero, their energies agreed within 0.13 meV per atom in nine of ten, but about one magnetic run in fifty ended in another state."}, "notes": ["A learned potential took the relaxation's first steps, and DFT finished it. No distortion of lower symmetry was looked for, except any that an order of spins or orbitals brings, so the crystal may be unstable against one.", "The values with spin–orbit coupling rest on a further run, with no atom moved and the spins started along c. All the others leave it out.", "The hull is built from a list of measured and predicted phases of these elements, in the same method. Most of those were relaxed by a learned potential and then loosely by DFT, which in a few left the potential's cell as it was.", "In our tests the cohesive energies of 22 transition metals missed by 0.4 eV per atom on average, and a compound carries its elements' errors in proportion.", "A label such as Rb1 counts that element's sites, in the structure's order.", "The formation energy is relative to bcc Rb, fcc Ce, hcp Y (ferromagnetic in r²SCAN+rVV10, unlike the real metal; the moments lower that metal by about 40 meV per Y atom) and trigonal Te.", "Our list of phases has no other structure of this formula, so none was compared.", "r²SCAN leaves the 4f electron of trivalent Ce at the Fermi level, which can make an insulator a metal. A partly filled 4f shell has several states in r²SCAN, and a calculation can end in one that is up to 0.1 eV per atom above the lowest.", "r²SCAN+rVV10 can choose the wrong magnetic order, or give one to a crystal that really has none.", "The moment on Ce is the spin alone, without the orbital moment, which opposes the spin and is usually larger."], "caution": "Some of these results are doubtful; see the notes after them.", "values": {"formation_energy_eV_per_atom": -1.659, "energy_above_hull_meV_per_atom": 2, "cohesive_energy_eV_per_atom": 4.2, "band_gap_eV": 1.04, "gap_is_direct": true, "least_direct_gap_eV": 1.04, "density_g_per_cm3": 4.91, "volume_Å3_per_atom": 37.78, "magnetic_order": "ferromagnetic", "kind_of_order_is_decided_in_this_method": false, "net_moment_μB_per_formula_unit": 1.0, "formation_energy_with_spin_orbit_eV_per_atom": -1.651, "band_gap_with_spin_orbit_eV": 0.98, "dimensions_of_bonding": 3, "is_polar": false, "nearest_neighbours_Å": {"Y–Te": 3.11, "Ce–Te": 3.19, "Rb–Te": 3.58}, "neighbours": {"Rb1": "6 Te (2 at 3.58 and 4 at 3.65 Å) [RbTe₆ octahedron, angles 77 to 103°]", "Rb2": "6 Te (2 at 3.59, 2 at 3.63 and 2 at 3.65 Å) [RbTe₆ octahedron, angles 77 to 104°]", "Ce": "6 Te (2 at 3.19 and 4 at 3.20 Å) [CeTe₆ octahedron, angles 86 to 94°]", "Y": "6 Te at 3.11 Å [YTe₆ octahedron, angles 86 to 92°]", "Te1": "2 Y at 3.11 Å, 1 Ce at 3.19 Å and 3 Rb (1 at 3.58 and 2 at 3.63 Å)", "Te2": "2 Y at 3.11 Å, 1 Ce at 3.20 Å and 3 Rb (1 at 3.59 and 2 at 3.65 Å)"}, "lowest_mixture_of_other_formulas": [{"formula": "RbYTe2", "space_group": "R-3m", "share_of_atoms": 0.667, "formation_energy_eV_per_atom": -1.66, "structure_is_by_analogy": true}, {"formula": "RbCeTe2", "space_group": "R-3m", "share_of_atoms": 0.333, "formation_energy_eV_per_atom": -1.664, "structure_is_from": "the Materials Project"}], "energy_above_that_mixture_meV_per_atom": 2}, "structure": {"cell": {"a": 7.88, "b": 13.65, "c": 8.83, "beta": 107.32}, "sites": [["Rb", "2a", 0, 0, 0], ["Rb", "4g", 0, 0.3362, 0], ["Ce", "2d", 0, 0.5, 0.5], ["Y", "4h", 0, 0.167, 0.5], ["Te", "4i", 0.2255, 0, 0.7031], ["Te", "8j", 0.2393, 0.329, 0.7044]], "relaxed_in": "r²SCAN+rVV10", "before_relaxation": {"source": "a calculated one from the Alexandria database", "space_group": "C2/m", "cell": {"a": 7.947, "b": 13.766, "c": 8.954, "beta": 107.22}, "sites": [["Rb", "2a", 0, 0, 0], ["Rb", "4g", 0, 0.3351, 0], ["Ce", "2d", 0, 0.5, 0.5], ["Y", "4h", 0, 0.1669, 0.5], ["Te", "4i", 0.2252, 0, 0.7006], ["Te", "8j", 0.2379, 0.3292, 0.7011]]}}, "notes_on_the_results": {"notes": ["Through its 6 Te, Ce shares edges with 6 Y. Through its 6 Te, Y shares edges with 3 Ce and 3 Y. That count leaves out Rb.", "The magnetic order is undecided, since the lowest states are too close to rank with confidence.", "The magnetic order is in doubt, since the runs that ranked the orders may have filled the orbitals differently.", "The band gap is direct, at the zone-boundary point k = (0, 1, 0). Both edges of the gap belong to the majority spin. The conduction bands are as low at a point near k = (0.52, 0.42, −0.42), to within 0.01 eV. Here k is in the reciprocal axes of the conventional cell.", "Beside the open 4f shell of trivalent Ce, the gap in r²SCAN+rVV10 usually opens at the 4f levels, and one of this size was typically a third of HSE06's in our tests."]}, "run_times": {"relaxation_and_ground_state": ["The learned potential PET-MAD, first guess at the structure, which DFT may not use (12 atoms): 10 s on 4 vCPUs (AMD EPYC).", "r²SCAN+rVV10 single point, 5 runs (12 atoms, spin-polarised): from 67 s (18 k-points, light settings) to 3.5 min (3×3×3 k-mesh) on 4 vCPUs (Intel Xeon), summing to 9.3 min.", "r²SCAN+rVV10 single point, 4 runs (24 atoms, spin-polarised): from 22 s (8 k-points, light settings) to 5.5 min (48 k-points) on 16 vCPUs, summing to 7.7 min.", "r²SCAN+rVV10 relaxation, 3 runs (spin-polarised): from 89 s (12 atoms, 100 k-points, 2 steps) to 3.8 min (12 atoms, 3×3×3 k-mesh, 6 steps) on 16 vCPUs (Intel Xeon), summing to 8.8 min.", "r²SCAN+rVV10 relaxation (24 atoms, 48 k-points, spin-polarised, 2 steps): 5.7 min on 32 vCPUs (Intel Xeon).", "r²SCAN+rVV10 single point (12 atoms, 18 k-points, light settings): 17 s on 4 vCPUs (Intel Xeon).", "r²SCAN+rVV10 single point, 2 runs (24 atoms, spin-polarised, light settings): 35 s (8 k-points) and 44 s (12 k-points) on 16 vCPUs (Intel Xeon).", "r²SCAN+rVV10 single point with band energies, 4 runs (12 atoms, spin-polarised): from 60 s (18 k-points, bands at 13 k-points) to 2.0 min (100 k-points, bands at 38 k-points) on 16 vCPUs (Intel Xeon), summing to 6.3 min.", "r²SCAN+rVV10+SOC single point with band energies (12 atoms, 18 k-points, bands at 13 k-points): 5.2 min on 16 vCPUs (Intel Xeon).", "Together these used 12 vCPU-hours."]}}